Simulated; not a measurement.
{"property": "capture of carriers at a defect's level", "host": "wurtzite GaN", "formula": "GaN", "space_group": "P6_3mc", "defect": "In on a site of Ga next to Mn on a site of Ga", "symbol": "In_Ga–Mn_Ga", "level": "(+2/+1)", "series": ["Capture at the levels of In_Ga–Mn_Ga in wurtzite GaN", "Capture at the (+2/+1) level of In_Ga in wurtzite GaN, alone and with a neighbouring defect", "Capture at the (+2/+1) level of Mn_Ga in wurtzite GaN, alone and with a neighbouring defect"], "method": "Every value is calculated by DFT, and not measured, in our plane-wave PAW DFT code. Each is under its method's name: the screened hybrid HSE06; DD-r²SCAN, which is r²SCAN with a share of 1/ε∞ = 0.184 of unscreened exact exchange; the middle-range hybrid HISS; or plain r²SCAN, whose gap is too narrow. The cell has 156 sites, on r²SCAN's lattice, with one mean-value k-point and smooth cutoffs centred on 480 eV (HSE06 and HISS) and 510 eV (DD-r²SCAN and r²SCAN). Each charge's start came from a search of many sites, shapes and spins in r²SCAN and HSE06, on an earlier build. HSE06 relaxed those starts. To find two states that a downhill path joins, one charge's structure is then given the other charge and relaxed. Each method relaxed both states at those spins, and followed each along the line through the minima, with closed shells kept unpolarised. Lower electronic states were searched for at both minima's structures, and not at the other points. The points take a looser SCF tolerance than the default, which moved a test's energy by under 0.2 meV. Where the carrier leaves its orbital on the defect, the difference of the two curves is extended as a straight line. Levels have Kumagai and Oba's correction (Phys. Rev. B 89, 195205), and count from that method's own band edges. The ions beyond the cell are added, as a second vibration that a point charge displaces, to the relaxation energies, Huang–Rhys factors, light, barriers and cross-sections. Cross-sections follow Alkauskas, Yan and Van de Walle (Phys. Rev. B 90, 075202), on each method's anharmonic curves. All take HSE06's electron–phonon coupling with the bands within 26 meV of the edge, uncorrected for the cell's charge, and a point charge's Sommerfeld factor at HSE06's harmonic mean mass. That analysis is by our own code. There is no spin–orbit coupling, dispersion term, vibrational entropy or narrowing of the gap by vibrations.", "lab_check": {"result": "This kind missed most of the marks that were set before it was compared with measurements. Only its levels passed. The figures are HSE06's, mostly for Si, Ge and GaN, and no gate oxide or silicon nitride was checked.", "levels": "Passed in HSE06 and DD-r²SCAN, and missed in the other two. 55 of 57 were found, and missed by 0.13 eV on average (10% of the gap), and by up to 0.67. DD-r²SCAN's missed by 0.13, HISS's by 0.18 and r²SCAN's by 0.28. Differences within a host missed by 0.14 eV, which is 90% of their mean size, though those over 0.2 eV had the right sign in 93% of pairs. The only three in oxides (Ga₂O₃ and ZnO) were all about 0.4 eV too shallow (34 to 71% of their depth). HSE06's gaps of GaN and AlN are 8% too narrow, and the other hybrids' 5 to 16% too wide. Oxides' gaps may be further off.", "relaxation_energies": "Missed. 20 were too large by 0.17 eV on average (53% of the measured mean), as an offset and not a factor, and the other hybrids' were larger still. In GaN about 0.07 eV of that comes from how the measured ones are defined. Changes within a host were good to 28%, and those over 0.1 eV had the right sign in 96% of pairs. Ten phonon energies were 37% too low, largely as they leave out the ions beyond the cell.", "light": "Missed. All 16 energies were too low, by 0.45 eV on average (17%; DD-r²SCAN's missed by 12% and HISS's by 11%) and by up to 1.3 in ZnO, though changes over 0.2 eV within a host all had the right sign. Ten widths in GaN were within 11% on average, but their order was unreliable.", "cross_sections": "Missed badly. 30 of 44 got a value. The 16 that release under three times their relaxation energy were off by a median factor of 10, and by up to 10⁵. The other 14 were off by a median factor of about 6,000, and by up to 10¹⁰ or more, nearly all too low, as were all 7 at attractive centres.", "barriers": "Missed. The cross-sections' own had a value for only 11, which missed by 0.02 eV on average, or as much as their size. Of the 16 classical barriers on the curves, 8 were under 0.1 eV, and the rest were 0.12 to 2.3 eV. So a high barrier or a small cross-section here doesn't show that the real capture is slow."}, "known_error": "A random sample, of 69 levels of 25 defects, was repeated in HSE06 in a cell about twice as large, at one k-point. In gaps over 2 eV the levels moved by 0.3% of the gap on average, the relaxation energies by 1.5% of their mean and the barriers by 5% of theirs. In narrower gaps those were 1.3%, 7% and 27%, the last mostly in a few cases. Cross-sections typically moved under twofold, but at worst by over 10⁵ (in Ge). By the later, fuller set of those repeats, about one in nine distances between the minima, and one in seven Huang–Rhys factors, moved by 10% or more. Searching 26 crossings in all coordinates changed their barriers by about 20% of their mean, and lowered 5 by over 0.1 eV. In a small cell, VASP's HSE06 repeated 172 sums of the two relaxation energies to 0.3% of their mean in the wider gaps, and to 0.5% in the narrower. In one more it ended in another electronic state, and was 55% higher. A barrier that rests on an extended curve is rough. Searching 61 defects again, with three times the random moves, found a lower state at 7 of their 183 stable charges (4%).", "definitions": "Q is the mass-weighted distance along the straight line from the higher charge's minimum (x = 0) to the lower's (x = 1). A charge's relaxation energy is its energy at the other's structure above its own minimum. Its phonon energy is from the cell's curvature along Q about that minimum, and its Huang–Rhys factor counts the phonons in its relaxation. A barrier on the curves is the least classical energy at which the two states meet, with the carrier at its band's edge. Tunnelling or a crossing off the line can make a real activation energy far lower, and a repulsive centre's field adds to it. Marcus's is (released − λ)²/4λ, for the mean relaxation energy λ, where the two are within twofold. A capture is inverted if it releases more than the final charge's relaxation energy. Light's energies are vertical ones, between the level and that band's edge. They're given where they lie in the gap and both charges keep the carrier on the defect, and don't show that it glows. A width is at half height, for a Gaussian. It takes one vibration along the line for all those in the cell, and so is narrower than they would give wherever soft and stiff ones both take part. A cross-section is for direct capture by many phonons alone, into one final structure, and is the coefficient over √(3kT/m), with the density-of-states mass. It leaves out capture through excited or hydrogen-like states, other vibrations, Auger capture and light, so a real one can be far larger. The carrier is taken to be in its band, though many oxides trap holes by themselves. A host's atom between the sites, with an empty site beside it, has sometimes just swung aside by about 1 Å, with its bonds whole. A small v is a vacancy.", "band_gap_eV": {"HSE06": 3.21, "DD-r²SCAN": 3.69, "HISS": 4.06, "r²SCAN": 2.36}, "level_above_valence_band_eV": {"HSE06": 0.43, "DD-r²SCAN": 0.57, "HISS": 0.41, "r²SCAN": 0.37}, "distance_between_the_minima_u½Å": {"HSE06": 1.42, "DD-r²SCAN": 1.39, "HISS": 1.42, "r²SCAN": 1.35}, "longest_move_of_an_atom_Å": {"HSE06": 0.14, "DD-r²SCAN": 0.15, "HISS": 0.16, "r²SCAN": 0.14}, "part_of_each_relaxation_energy_from_ions_beyond_the_cell_eV": 0.14, "states": [{"charge": 2, "net_spin_μB": 2, "structure_in_HSE06": "One In lies on a 4-fold site of Ga, with 4 N at 2.08 to 2.18 Å. One Mn lies on a 4-fold site of Ga, with 4 N at 1.78 to 1.81 Å. Those two atoms are 3.25 Å apart.", "relaxation_energy_eV": {"HSE06": 0.64, "DD-r²SCAN": 0.62, "HISS": 0.64, "r²SCAN": 0.57}, "phonon_energy_meV": {"HSE06": 49, "DD-r²SCAN": 49, "HISS": 50, "r²SCAN": 47}, "Huang_Rhys_factor": {"HSE06": 12.0, "DD-r²SCAN": 11.0, "HISS": 12.0, "r²SCAN": 11.0}}, {"charge": 1, "net_spin_μB": 3, "structure_in_HSE06": "One In lies on a 4-fold site of Ga, with 4 N at 2.09 to 2.16 Å. One Mn lies on a 4-fold site of Ga, with 4 N at 1.86 to 1.93 Å. Those two atoms are 3.21 Å apart.", "relaxation_energy_eV": {"HSE06": 0.76, "DD-r²SCAN": 0.76, "HISS": 0.82, "r²SCAN": 0.65}, "phonon_energy_meV": {"HSE06": 49, "DD-r²SCAN": 50, "HISS": 51, "r²SCAN": 47}, "Huang_Rhys_factor": {"HSE06": 14.0, "DD-r²SCAN": 14.0, "HISS": 15.0, "r²SCAN": 12.0}}], "electron_capture": {"reaction": "In_Ga–Mn_Ga(+2) + e⁻ → In_Ga–Mn_Ga(+1)", "centre": "attractive", "energy_released_eV": {"HSE06": 2.78, "DD-r²SCAN": 3.12, "HISS": 3.65, "r²SCAN": 1.99}, "barrier_rests_on_an_extended_curve_in": "HSE06, DD-r²SCAN, HISS and r²SCAN", "barrier_on_the_curves_eV": {"HISS": "over 2.5"}, "Marcus's_barrier_eV": {"HSE06": 1.54, "DD-r²SCAN": 2.14, "HISS": "over 2.5", "r²SCAN": 0.78}, "emitted_light_eV": {"HSE06": 2.02, "DD-r²SCAN": 2.36, "HISS": 2.83, "r²SCAN": 1.34}, "its_width_at_0_K_eV": {"HSE06": 0.51, "DD-r²SCAN": 0.52, "HISS": 0.55, "r²SCAN": 0.46}, "doubts_on_the_cross_section": "In HSE06 the capture releases over three times its relaxation energy, where one vibration gives far too little, and other routes usually take over. An attractive centre often captures much faster through its hydrogen-like states.", "direct_multiphonon_cross_section_at_300_K_cm²": {"HSE06": "under 1e-24", "DD-r²SCAN": "under 1e-24", "HISS": "under 1e-24", "r²SCAN": 8.8e-22}, "in_HSE06": {"coupling_eV_per_u½Å": 0.0024, "coupling_taken_at": "In_Ga–Mn_Ga(+1)", "Sommerfeld_factor_at_300_K": 15.0}}, "hole_capture": {"reaction": "In_Ga–Mn_Ga(+1) + h⁺ → In_Ga–Mn_Ga(+2)", "centre": "repulsive", "energy_released_eV": {"HSE06": 0.43, "DD-r²SCAN": 0.57, "HISS": 0.41, "r²SCAN": 0.37}, "barrier_on_the_curves_eV": {"HSE06": 0.02, "DD-r²SCAN": 0.0, "HISS": 0.03, "r²SCAN": 0.02}, "Marcus's_barrier_eV": {"HSE06": 0.03, "DD-r²SCAN": 0.01, "HISS": 0.04, "r²SCAN": 0.02}, "absorbed_light_that_frees_the_carrier_eV": {"HSE06": 1.19, "DD-r²SCAN": 1.33, "HISS": 1.23, "r²SCAN": 1.02}, "direct_multiphonon_cross_section_at_300_K_cm²": {"HSE06": 5.3e-17, "DD-r²SCAN": 1.1e-16, "HISS": 4.5e-17, "r²SCAN": 5e-17}, "its_range_among_the_hybrids_in_decades": 0.4, "in_HSE06": {"coupling_eV_per_u½Å": 0.055, "coupling_taken_at": "In_Ga–Mn_Ga(+2)", "Sommerfeld_factor_at_300_K": 0.0056, "coefficient_at_300_K_cm³_per_s": 5.4e-10, "cross_section_cm²": {"150 K": 1.2e-17, "450 K": 1e-16}, "its_activation_energy_near_300_K_eV": 0.05}}, "agreement_between_methods": {"the_level_lies": {"in the gap's lower half": "HSE06, DD-r²SCAN, HISS and r²SCAN"}, "the_lower_barrier_on_the_curves_is": {"the hole's": "HSE06, DD-r²SCAN, HISS and r²SCAN"}, "the_electron's_capture_is": {"inverted": "HSE06, DD-r²SCAN, HISS and r²SCAN"}, "the_hole's_capture_is": {"not inverted": "HSE06, DD-r²SCAN, HISS and r²SCAN"}, "range_of_λ_among_the_hybrids_as_percent_of_its_mean": 6}, "atoms_in_HSE06": {"orbital_that_takes_the_carrier": "By Löwdin's projections at x = 0.5 and one k-point, which can make like atoms differ, it has 39% on Mn1 (mostly d), 22% on N3 (mostly p), 10% on N1 (mostly p) and 10% on N2 (mostly p), and 3% on the half of the atoms that is furthest from the defect.", "bonds_and_near_distances_that_change_most_Å_from_+2_to_+1": ["N3–Mn1 1.810 → 1.928", "Ga3–N3 2.052 → 1.962", "N3–Ga2 2.045 → 1.962", "N1–Mn1 1.780 → 1.857", "N2–Ga1 2.045 → 1.968", "N1–Ga4 2.030 → 1.953"], "columns": "atom | place at x = 0, in Å from the defect's middle | move to x = 1, in Å | moments at x = 0 and 1, in μB | Bader charges likewise", "nearest_atoms": ["In1 | -1.62 0.01 0.01 | 0.04 -0.01 -0.01 | 0.01 0.01 | 1.60 1.59", "Mn1 | 1.62 -0.01 -0.01 | 0.00 0.01 -0.01 | 2.07 2.93 | 1.70 1.66", "N1 | 0.23 -0.93 -0.64 | -0.03 -0.09 -0.02 | -0.03 -0.02 | -1.44 -1.53", "N2 | 3.10 -0.86 -0.59 | 0.03 -0.09 -0.02 | -0.04 -0.03 | -1.46 -1.56", "N3 | 1.58 1.70 -0.59 | -0.01 0.14 0.01 | -0.04 0.04 | -1.48 -1.64", "N4 | 1.58 -0.01 1.81 | 0.00 0.03 0.05 | -0.03 -0.05 | -1.48 -1.53", "N5 | -3.31 -1.00 -0.69 | 0.01 0.00 0.00 | 0.00 -0.01 | -1.65 -1.66", "N6 | -1.60 1.98 -0.69 | 0.01 0.00 0.01 | 0.00 0.00 | -1.66 -1.66", "N7 | -1.60 -0.01 2.10 | 0.00 0.00 -0.01 | 0.00 0.00 | -1.66 -1.66", "Ga1 | 3.17 -2.81 0.02 | 0.00 0.00 -0.02 | 0.01 0.01 | 1.69 1.70", "Ga2 | 3.22 2.76 0.02 | -0.03 0.02 -0.01 | 0.01 0.01 | 1.69 1.69", "Ga3 | -0.04 2.79 0.03 | 0.03 0.02 -0.01 | 0.01 0.01 | 1.69 1.69", "Ga4 | 0.03 -2.83 0.03 | 0.00 -0.01 -0.02 | 0.01 0.01 | 1.69 1.69"]}, "curves_in_HSE06": {"columns": "x | Q in u½Å | the cell's energy in eV above its own minimum, of In_Ga–Mn_Ga(+2) | of In_Ga–Mn_Ga(+1). Brackets mark a point that the curve leaves out, as one charge's electrons are changing their state there or before it, and a dash one that wasn't obtained.", "points": ["-1.94 | -2.77 | 2.617 | –", "-1.46 | -2.08 | 1.416 | –", "-0.99 | -1.40 | 0.617 | –", "-0.51 | -0.72 | 0.155 | (1.332)", "0.00 | 0.00 | 0.000 | 0.619", "0.25 | 0.36 | 0.035 | 0.343", "0.50 | 0.71 | 0.135 | 0.151", "0.75 | 1.07 | 0.292 | 0.037", "1.00 | 1.42 | 0.500 | 0.000", "1.48 | 2.11 | 1.010 | 0.133", "2.04 | 2.90 | (1.510) | 0.586", "2.62 | 3.74 | – | 1.384", "3.26 | 4.65 | – | 2.584"]}, "host_crystal": {"primitive_cell_Å": ["3.1839 0.0000 0.0000", "-1.5920 2.7574 0.0000", "0.0000 0.0000 5.1846"], "supercell_matrix": [[3, -1, 1], [-2, -3, 2], [1, -2, -2]], "nearest_image_Å": 12.6, "means_over_directions_in_r²SCAN": {"optical_permittivity": 5.43, "static_permittivity": 9.95, "mean_longitudinal_optical_phonon_meV": 91}, "masses_of_one_band_and_valley_in_HSE06": {"electron": {"density_of_states": 0.2, "harmonic_mean": 0.2}, "hole": {"density_of_states": 1.4, "harmonic_mean": 0.51}}}, "run_times": ["HSE06 relaxation and search for lower electronic states in our DFT code, 3 runs (156 atoms): 35 to 43 s each on one H100.", "HSE06 in our DFT code: both charges' relaxations, the points of both curves, and the searches for lower electronic states (156 atoms): 272 s on one H100.", "HSE06 relaxation of the perfect supercell, and band edges in the primitive cell, in our DFT code (156 atoms): 19 s on one H200.", "HSE06 electron–phonon couplings with the band edges in our DFT code (156 atoms): 159 s on one H100.", "DD-r²SCAN in our DFT code: both charges' relaxations, the points of both curves, and the searches for lower electronic states (156 atoms): 328 s on one H100.", "DD-r²SCAN relaxation of the perfect supercell, and band edges in the primitive cell, in our DFT code (156 atoms): 17 s on one H200.", "HISS in our DFT code: both charges' relaxations, the points of both curves, and the searches for lower electronic states (156 atoms): 350 s on one H100.", "HISS relaxation of the perfect supercell, and band edges in the primitive cell, in our DFT code (156 atoms): 28 s on one H200.", "r²SCAN in our DFT code: both charges' relaxations, the points of both curves, and the searches for lower electronic states (156 atoms): 1,386 s on 32 vCPUs (AMD EPYC 9755).", "r²SCAN relaxation of the perfect supercell, and band edges in the primitive cell, in our DFT code (156 atoms): 12 s on one H200."]}